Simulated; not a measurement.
{"series": "Exchange of Cl in CoCl2 with a co-reactant, in the gas", "what_changes": "the co-reactant", "about": "These values are gathered from the members' own records, and the series may have further members that aren't given here. A pair of members is compared in the methods that have both. The methods disagree on it if two put it in opposite orders, each by more than any stated margin, and it's otherwise too close to tell if one is within that margin. Signs are counted likewise. A percentage is null where the mean size is within the margin. Agreement between methods doesn't show that they're right.", "quantities": [{"quantity": "the reaction's enthalpy at 298 K, in kJ/mol", "methods_and_checks": ["Single points, in Gaussian bases, on PBE0-D3(BJ) structures, with shared vibrational and spin–orbit terms. CCSD(T) is in a triple-zeta basis, with MP2's correction to quadruple zeta. A member may never have been made. The check that follows covers only the members that are marked as within it. On 30 measured exchange enthalpies (nearly all the mean, per ligand, of replacing all of a centre's halides, methyls or hydrides with HF or water), ωB97M-V is off by a mean of 5 kJ/mol (11%), and passes the marks that were set beforehand."], "members": [{"member": "H2, which leaves H on the centre and gives H–Cl", "note": "The DFT code warned of the saddle in CCSD(T) (other roots, reference not lowest), so that method's value is less sure.", "ωB97M-V": 146.1, "PBE0-D3(BJ)": 142.1, "r²SCAN-D4": 162.2, "ωB97M(2)": 151.6, "CCSD(T)": 143.7}, {"member": "SiH4, which leaves H on the centre and gives SiH3–Cl", "ωB97M-V": 72.2, "PBE0-D3(BJ)": 70.4, "r²SCAN-D4": 84.8, "ωB97M(2)": 79.6, "CCSD(T)": 71.1}, {"member": "NH3, which leaves NH2 on the centre and gives H–Cl", "note": "CCSD(T) is unsure for CoCl(NH2), whose T1 diagnostic is 0.080.", "ωB97M-V": 103.5, "PBE0-D3(BJ)": 100.8, "r²SCAN-D4": 96.1, "ωB97M(2)": 99.1, "CCSD(T)": 101.4}], "agreement": {"margin": 4.0, "all methods": {"on_each_member's_sign": {"agree": 3, "disagree": 0}, "on_each_pair's_order": {"agree": 3, "disagree": 0}}, "PBE0-D3(BJ) against ωB97M-V": {"on_each_member's_sign": {"agree": 3, "disagree": 0}, "on_each_pair's_order": {"agree": 3, "disagree": 0}, "mean_difference": -2.83, "mean_absolute_difference_as_percent_of_the_mean_size": 2.6, "mean_absolute_difference_in_changes_between_members_as_percent_of_their_mean_size": 3.0}, "r²SCAN-D4 against ωB97M-V": {"on_each_member's_sign": {"agree": 3, "disagree": 0}, "on_each_pair's_order": {"agree": 3, "disagree": 0}, "mean_difference": 7.1, "mean_absolute_difference_as_percent_of_the_mean_size": 11.2, "mean_absolute_difference_in_changes_between_members_as_percent_of_their_mean_size": 31.8}, "ωB97M(2) against ωB97M-V": {"on_each_member's_sign": {"agree": 3, "disagree": 0}, "on_each_pair's_order": {"agree": 3, "disagree": 0}, "mean_difference": 2.83, "mean_absolute_difference_as_percent_of_the_mean_size": 5.4, "mean_absolute_difference_in_changes_between_members_as_percent_of_their_mean_size": 16.0}, "CCSD(T) against ωB97M-V": {"on_each_member's_sign": {"agree": 3, "disagree": 0}, "on_each_pair's_order": {"agree": 3, "disagree": 0}, "mean_difference": -1.87, "mean_absolute_difference_as_percent_of_the_mean_size": 1.7, "mean_absolute_difference_in_changes_between_members_as_percent_of_their_mean_size": 1.8}}}, {"quantity": "the saddle point's enthalpy over the separate reactants at 298 K, in kJ/mol", "methods_and_checks": ["Single points, in Gaussian bases, on PBE0-D3(BJ) structures, with shared vibrational and spin–orbit terms. CCSD(T) is in a triple-zeta basis, with MP2's correction to quadruple zeta. A member may never have been made. The check that follows covers only the members that are marked as within it. A check on 9 measured activation energies (of β-hydride elimination from alkyls of B, Al and Ga, and of the decay of SiH4, Si2H6 and GeH4) missed its marks, as only 5 gave a saddle in PBE0. With ωB97M-V added for such saddles, 9 of the same cases give one, and ωB97M-V is off by a mean of 10 kJ/mol (6.3%), and most on Si2H6, whose saddle lies under its products. Its changes between like molecules are 83% off, and too few are clear for a verdict. Any complex of the two reactants isn't calculated here. Where a Lewis acid meets a base such as NH3 or H2O, the barrier from their complex can be higher by 100 kJ/mol or more."], "members": [{"member": "H2, which leaves H on the centre and gives H–Cl", "note": "In enthalpy the saddle lies below the separate products, so parting those takes more than this barrier. Oxidative addition followed by reductive elimination, a common path on a centre with d electrons to spare, wasn't searched. The DFT code warned of the saddle in CCSD(T) (other roots, reference not lowest), so that method's value is less sure.", "ωB97M-V": 131.1, "PBE0-D3(BJ)": 123.0, "r²SCAN-D4": 132.3, "ωB97M(2)": 135.5, "CCSD(T)": 130.8}, {"member": "SiH4, which leaves H on the centre and gives SiH3–Cl", "note": "Oxidative addition followed by reductive elimination, a common path on a centre with d electrons to spare, wasn't searched.", "ωB97M-V": 75.0, "PBE0-D3(BJ)": 63.3, "r²SCAN-D4": 62.0, "ωB97M(2)": 77.3, "CCSD(T)": 76.4}], "agreement": {"margin": 4.0, "all methods": {"on_each_member's_sign": {"agree": 2, "disagree": 0}, "on_each_pair's_order": {"agree": 1, "disagree": 0}}, "PBE0-D3(BJ) against ωB97M-V": {"on_each_member's_sign": {"agree": 2, "disagree": 0}, "on_each_pair's_order": {"agree": 1, "disagree": 0}, "mean_difference": -9.9, "mean_absolute_difference_as_percent_of_the_mean_size": 9.6, "mean_absolute_difference_in_changes_between_members_as_percent_of_their_mean_size": 6.4}, "r²SCAN-D4 against ωB97M-V": {"on_each_member's_sign": {"agree": 2, "disagree": 0}, "on_each_pair's_order": {"agree": 1, "disagree": 0}, "mean_difference": -5.9, "mean_absolute_difference_as_percent_of_the_mean_size": 6.9, "mean_absolute_difference_in_changes_between_members_as_percent_of_their_mean_size": 25.3}, "ωB97M(2) against ωB97M-V": {"on_each_member's_sign": {"agree": 2, "disagree": 0}, "on_each_pair's_order": {"agree": 1, "disagree": 0}, "mean_difference": 3.35, "mean_absolute_difference_as_percent_of_the_mean_size": 3.3, "mean_absolute_difference_in_changes_between_members_as_percent_of_their_mean_size": 3.7}, "CCSD(T) against ωB97M-V": {"on_each_member's_sign": {"agree": 2, "disagree": 0}, "on_each_pair's_order": {"agree": 1, "disagree": 0}, "mean_difference": 0.55, "mean_absolute_difference_as_percent_of_the_mean_size": 0.8, "mean_absolute_difference_in_changes_between_members_as_percent_of_their_mean_size": 3.0}}}]}